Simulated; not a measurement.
{"subject": "a clean grain boundary", "material": "Hf (hcp)", "boundary": "Σ13 (31-40)[0001] symmetric tilt boundary", "method": "Plane-wave PAW DFT in our DFT code, at 0 K, without vibrations or spin–orbit coupling. The cell is a periodic bicrystal of 68 atoms, with two equivalent boundaries about 13 Å apart. r²SCAN relaxed its atoms (to 0.01 eV/Å, from a shaken start in place of the program's test for saddles) and its third vector, with the other two held at r²SCAN's bulk lattice. The boundary's energy is the bicrystal's excess over the perfect crystal, on the same k-points in the plane. The work of separation is the energy to part one boundary into two faces in the same repeat, so it has no plastic work and no larger reconstruction. The faces are as the cut leaves them, and may keep part of the boundary. r²SCAN relaxed the faces on a coarser mesh, and their energy is on the bicrystal's. The values in PBEsol and RPBE are single points on r²SCAN's structures, scaled evenly to each method's own bulk volume. The bicrystal's mesh has 56 k-points, a Gaussian smearing of 0.15 eV is extrapolated to none, and the smooth cutoff's middle is 450 eV in r²SCAN, 450 eV in PBEsol and 450 eV in RPBE. The search for lower electronic states was on for these energies.", "search": "Potentials only proposed the structures. 1,346 trials, many with annealing, varied the grains' slide and the boundary's number of atoms, in repeats of up to 2 coincidence cells. Most ran on the learned potential NEP89, and the learned potential PET-MAD ranked the best. The first two searches, which were independent, ended on the same energy. r²SCAN relaxed 3 candidates, and this is the lowest that ended soundly, or the simplest within 0.003 J/m² plus 0.7% of it. The cut is the weakest that the potential found among 56 flat and wavy ones, with the two weakest compared in r²SCAN.", "lab_check": "This sort missed its lab check, of clean boundaries in metals. The median of three of our higher-energy boundaries stood for a polycrystal. The energies were measured hot, and ours are at 0 K. Works of separation are unchecked.", "our_tests": "These are of samples from all our crystals. Of 62 boundaries searched again, about three times as long and from other seeds, 4 fell by 3 to 5% in energy and no other by over 1%. In 30, grains 1.7 times as thick changed the energy by 1.3% on average (at most 6.5%), and the excess volume by 0.03 Å (10% of its mean). Relaxing 13 again, with no symmetry and the program's own tolerances and test for saddles, left 12 within 0.5%, while one grain of the other transformed. On six, VASP's r²SCAN was within 3% of our DFT code's in the work of separation, and in the energy within 4%, or 0.003 J/m² for a twin of 0.02.", "doubts": ["Some of these results are doubtful; see the notes after them."], "geometry": {"relation": "The upper grain is the lower one turned by 180° about the boundary's normal.", "disorientation_deg": 27.8, "lower_grain's_directions": {"x": "[0001]", "y": "[5-720]"}, "r²SCAN_lattice_constants_A": [3.198, 3.198, 5.047], "in_series": ["symmetric tilt about [0001], at 32.2° (the tilt angle, which is 0° on (11-20))", "twins by 180° about the boundary's normal"]}, "boundary_energy_J_m2": {"r²SCAN": 0.779, "PBEsol": 0.722, "RPBE": 0.742}, "work_of_separation_J_m2": {"r²SCAN": 3.51, "PBEsol": 3.61, "RPBE": 2.95}, "agreement": "The methods agree on the sign of the boundary's energy, and span 7% of r²SCAN's value. The methods agree on the sign of the work of separation, and span 19% of r²SCAN's value.", "r²SCAN_plain_faces": {"about": "r²SCAN relaxed the perfect crystal's slab, 14 Å thick or more and in its smallest repeat, at the flat cut on this plane that the potential found weakest. Where the grains' planes differ, it's the mean of their two slabs. The work to those faces is the work of that cleaving less the boundary's energy.", "work_of_cleaving_the_perfect_crystal_J_m2": 4.11, "work_of_separation_to_those_faces_J_m2": 3.33}, "r²SCAN_form": {"about": "A bond joins atoms within 3.84 Å. An atom is disturbed if its nearest shells, of twelve or more atoms, lie, as a root mean square, over a tenth of the shortest bond from their places in either grain. A hole's radius is the distance from its middle to the nearest nucleus. Counts are for one boundary.", "excess_volume_A3_per_A2": 0.12, "repeat_in_coincidence_cells": 1, "repeat's_area_A2": 58.2, "the_boundary's_plane_is": "a glide plane", "disturbed_atoms_per_nm2": 30.9, "net_bonds_missing_per_nm2": 0.0, "bonds_cut_in_separation_per_nm2": 41.2, "shortest_distances_A": {"bicrystal": {"Hf–Hf": 2.84}, "bulk": {"Hf–Hf": 3.13}}, "roomiest_hole's_radius_A": {"bicrystal": 2.23, "bulk": 2.24}}, "r²SCAN_sites": {"about": "The 12 most disturbed of the boundary's unlike sites, and then the bulk's.", "columns": ["element", "height_over_the_boundary_A", "in_each_repeat", "bonds", "shortest_bond_A", "mean_bond_A", "voronoi_volume_A3"], "rows": [["Hf", 0.78, 2, 13, 2.84, 3.22, 22.1], ["Hf", 0.67, 2, 11, 2.93, 3.08, 21.2], ["Hf", 0.85, 2, 14, 2.98, 3.32, 24.2], ["Hf", 0.7, 2, 11, 2.91, 3.15, 22.5], ["Hf", 2.3, 2, 11, 2.98, 3.1, 21.7], ["Hf", 2.44, 2, 14, 3.0, 3.33, 24.5], ["Hf", 2.06, 2, 11, 2.84, 3.09, 21.6], ["Hf", 3.61, 2, 11, 2.84, 3.1, 21.7], ["Hf", 2.52, 2, 12, 3.04, 3.21, 23.1], ["Hf", 4.05, 2, 12, 3.11, 3.22, 23.5], ["Hf", 3.67, 2, 12, 3.06, 3.18, 22.3], ["Hf", 4.31, 2, 12, 3.04, 3.21, 23.2], ["Hf", "bulk", null, 12, 3.13, 3.16, 22.4]]}, "r²SCAN_other_forms": [{"repeat_in_coincidence_cells": 1, "boundary_energy_J_m2": 0.918, "excess_volume_A3_per_A2": 0.08}, {"repeat_in_coincidence_cells": 1, "boundary_energy_J_m2": 0.944, "excess_volume_A3_per_A2": 0.17}], "r²SCAN_structure": {"about": "The relaxed bicrystal, in Cartesian Å. One boundary lies at z = 13.18, and the other at about 0.", "cell": [[5.047, 0.0, 0.0], [0.0, 11.532, 0.0], [0.0, 0.0, 26.363]], "atoms": ["Hf 1.26 7.70 0.67", "Hf 3.78 9.19 0.70", "Hf 3.78 0.57 0.78", "Hf 1.26 4.72 0.85", "Hf 3.78 6.45 2.06", "Hf 1.26 1.75 2.30", "Hf 1.26 10.28 2.44", "Hf 3.78 3.43 2.52", "Hf 3.78 0.43 3.61", "Hf 1.26 7.08 3.67", "Hf 3.78 8.85 4.05", "Hf 1.26 4.03 4.31", "Hf 3.78 5.77 4.97", "Hf 1.26 0.86 5.25", "Hf 3.78 2.66 5.72", "Hf 1.26 9.33 5.85", "Hf 3.78 11.08 6.51", "Hf 1.26 6.22 6.67", "Hf 3.78 7.97 7.33", "Hf 1.26 3.11 7.46", "Hf 3.78 4.90 7.93", "Hf 1.26 11.53 8.22", "Hf 3.78 1.74 8.87", "Hf 1.26 8.45 9.13", "Hf 3.78 10.22 9.51", "Hf 1.26 5.34 9.57", "Hf 1.26 2.33 10.66", "Hf 3.78 7.01 10.74", "Hf 3.78 4.02 10.88", "Hf 1.26 10.84 11.12", "Hf 3.78 1.05 12.33", "Hf 1.26 5.20 12.40", "Hf 1.26 8.11 12.48", "Hf 3.78 9.60 12.51", "Hf 3.78 3.83 13.85", "Hf 1.26 2.35 13.88", "Hf 1.26 10.97 13.96", "Hf 3.78 6.81 14.03", "Hf 1.26 5.08 15.24", "Hf 3.78 9.78 15.48", "Hf 3.78 1.25 15.63", "Hf 1.26 8.10 15.70", "Hf 1.26 11.11 16.79", "Hf 3.78 4.45 16.86", "Hf 1.26 2.68 17.24", "Hf 3.78 7.51 17.49", "Hf 1.26 5.76 18.15", "Hf 3.78 10.67 18.43", "Hf 1.26 8.88 18.90", "Hf 3.78 2.20 19.03", "Hf 1.26 0.46 19.69", "Hf 3.78 5.31 19.86", "Hf 1.26 3.56 20.51", "Hf 3.78 8.42 20.65", "Hf 1.26 6.63 21.11", "Hf 3.78 0.00 21.40", "Hf 1.26 9.79 22.05", "Hf 3.78 3.09 22.31", "Hf 1.26 1.31 22.69", "Hf 3.78 6.19 22.75", "Hf 3.78 9.20 23.85", "Hf 1.26 4.52 23.92", "Hf 1.26 7.52 24.06", "Hf 3.78 0.69 24.30", "Hf 1.26 10.48 25.51", "Hf 3.78 6.33 25.59", "Hf 3.78 3.42 25.66", "Hf 1.26 1.93 25.69"]}, "notes_on_the_results": {"doubts": ["With all its atoms free, the cleaved cell's thin grains or its second boundary changed, and r²SCAN's work of separation was 3.12 J/m². So the half of it around that boundary was held, which can leave the work a few per cent high.", "On the final mesh the cleaved cell has a force of 0.3 eV/Å left, counting its held atoms.", "The grains are distorted even in their middles (an atom's neighbours lie up to 0.17 Å from their places), so the two boundaries interact. ", "Its other forms may differ from it only in their grains' thickness.", "53% of the cell's atoms fit neither grain, so this is a wide layer, perhaps of another phase, whose energy needn't be a sharp boundary's and may depend on the cell.", "In r²SCAN, PBEsol and RPBE the cleaved cell is spin-polarised."]}, "run_times": ["search for the boundary's low forms, on the learned potential NEP89 (in LAMMPS) and the learned potential PET-MAD, 2 runs: 282 to 293 s each on 16 vCPUs (AMD EPYC, Intel Xeon).", "r²SCAN relaxation of the bulk, in our DFT code (2 atoms): 24 s on 16 vCPUs (AMD EPYC).", "r²SCAN relaxation of one form of the boundary, with single points of it and of the perfect crystal, in our DFT code, 3 runs (64 to 68 atoms): 602 to 900 s each on 16 vCPUs (Intel Xeon).", "r²SCAN single points of the bicrystal and the perfect crystal, in our DFT code (68 atoms): 4,660 s on 16 vCPUs (Intel Xeon).", "search for the weakest cut, on the learned potential PET-MAD, 2 runs (68 atoms): 91 to 96 s each on 16 vCPUs (AMD EPYC, Intel Xeon).", "r²SCAN relaxation and single point of the cleaved cell, in our DFT code, in which at least one calculation stopped for want of memory, 2 runs (68 atoms): 1,742 to 2,216 s each on 16 vCPUs (AMD EPYC 9755).", "r²SCAN relaxation and single point of the cleaved cell, in our DFT code, 2 runs (68 atoms): 8,152 to 8,701 s each on 32 vCPUs (Intel Xeon).", "r²SCAN relaxation and single point of the cleaved cell, in our DFT code, 3 runs (38 to 68 atoms): 84 to 222 s each on one H100.", "PBEsol relaxation of the bulk, in our DFT code (2 atoms): 19 s on 16 vCPUs (AMD EPYC).", "PBEsol single points of the bicrystal and the perfect crystal, in our DFT code (68 atoms): 30 s on one H100.", "PBEsol single point of the cleaved cell, in our DFT code (68 atoms): 55 s on one H100.", "RPBE relaxation of the bulk, in our DFT code (2 atoms): 31 s on 16 vCPUs (Intel Xeon).", "RPBE single points of the bicrystal and the perfect crystal, in our DFT code (68 atoms): 27 s on one H100.", "RPBE single point of the cleaved cell, in our DFT code (68 atoms): 67 s on one H100.", "r²SCAN single points of the bicrystal and the perfect crystal, in our DFT code, 2 runs (64 to 68 atoms): 83 to 110 s each on one H100.", "search for the perfect crystal's weakest flat cut, on the learned potential PET-MAD (38 atoms): 30 s on 8 vCPUs (AMD EPYC)."]}